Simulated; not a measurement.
{"formula": "RbCr5O8", "space_group": "C2/m", "property": "magnetocrystalline anisotropy and orbital moments", "method": {"name": "r²SCAN with spin–orbit coupling, in the projected form, by second variation, without the spins' canting", "program": "dft", "known_error": "On insulators with first-row d³ or high-spin d⁵ ions in our tests, it missed the measured anisotropy by up to 0.35 meV per magnetic atom. On eight of those in the DFT code, second variation missed by up to 0.13 meV, which was half of that crystal's measured value, and gave the wrong sign for one with a tiny anisotropy. r²SCAN has no unique form for spins that can tilt. On 60 random magnets with small cells, in the DFT code but with older PAW data and coarser k-meshes, the spin–orbit part in its multicollinear form, which we trust less, differed from the projected form's by a median of 21%, and had the other sign for 6."}, "notes": ["The anisotropy is for 0 K, and includes the dipolar energy. We haven't tested the orbital moments against measurements.", "The remaining notes are on the crystal's structure and ground state.", "In our tests on oxides, the gap in r²SCAN with a U missed measured ones by 0.5 eV on average, and was about as often too wide as too narrow.", "r²SCAN+U can choose the wrong magnetic order, or give one to a crystal that really has none."], "caution": "Some of these results are doubtful; see the notes after them.", "values": {"anisotropy_constant_MJ_per_m3": 0.0048, "anisotropy_energy_meV_per_magnetic_atom": 0.001, "easy_axis": "b", "hard_axis": "[1 0 −0.20]", "direction_is_clear_of_the_known_error": false, "orbital_moments_μB": {"spins along b": {"Cr1": -0.021, "Cr2": -0.02, "Cr3": -0.021, "O3": 0.002}, "spins along [0.18 0 1]": {"Cr1": -0.023, "Cr2": -0.023, "Cr3": -0.022, "O3": 0.002}}}, "structure": {"cell": {"a": 14.899, "b": 2.977, "c": 7.431, "beta": 106.01}, "sites": [["Rb", "2a", 0, 0, 0], ["Cr", "2d", 0, 0.5, 0.5], ["Cr", "4i", 0.1595, 0, 0.4655], ["Cr", "4i", 0.2044, 0, 0.8324], ["O", "4i", 0.0789, 0, 0.6353], ["O", "4i", 0.2656, 0, 0.3493], ["O", "4i", 0.324, 0, 0.0258], ["O", "4i", 0.4127, 0, 0.6626]], "relaxed_in": "r²SCAN+U (U = 1 eV on Cr)", "starting_structure": "a calculated one from the Open Quantum Materials Database"}, "ground_state": {"method": "r²SCAN+U", "program": "dft", "energy_above_hull_meV_per_atom": 11, "magnetic_order": "antiferromagnetic"}, "notes_on_the_results": {"notes": ["In the calculated order, spins are opposed in all of the Cr2–Cr3 pairs at 2.62 Å and in all of the Cr1–Cr2 pairs at 2.88 Å. An element's sites are numbered as they come in the structure. The real crystal's pattern can be another.", "Spin–orbit coupling is added to the collinear state by second variation. In r²SCAN the spin moments within atomic spheres are Cr1 ±2.39, Cr2 ±2.30, Cr3 ±2.38 μB. This calculation leaves out the U, so its moments and gap differ from the ground state's. Without spin–orbit coupling, and on a rough k-mesh, the gap is about 2.3 eV.", "The easiest direction comes out as b. Spins along [0.18 0 1] cost 0.0010 meV per magnetic atom more, and along [1 0 −0.20], the hardest, 0.0214. The barrier between the first two is K = 0.0048 MJ/m³. K is less than semilocal functionals usually miss by in an insulator, so which direction is easier isn't settled.", "In meV per magnetic atom, the energy along [0.18 0 1] less that along b is made of −0.048 from spin–orbit coupling in second variation and +0.049 from the dipolar fields between the atoms (without a sample's shape). Half the change in each element's spin–orbit energy is Rb +0.000, Cr −0.047, O −0.002. That splits what two elements cause together equally between them, and would add up to the first part if second order were exact.", "Orbital moments are means over a site's atoms, projected on orthogonalised (Löwdin) atomic orbitals, in second variation, and positive where parallel to the atom's spin.", "The dipolar part is summed over the spin density of the run without spin–orbit coupling. It leaves out each atom's field on itself, taking an atom to be all the points that lie nearest to it. With touching spheres as the atoms, it would be +0.046 meV per magnetic atom, in place of +0.049.", "In its projected form, r²SCAN sees the spin density only along the direction that is being tested, so a tilt of the spins away from that direction has no exchange field. Symmetry lets the spins cant when they lie along some of these directions. The projected form leaves out the energy of that canting, which can exceed the whole anisotropy, and reverse its sign. Second variation in the multicollinear form, which includes canting but can also give an ion a false anisotropy, above all one of spin ½, would make the whole energy along [0.18 0 1] less that along b +0.0048 meV per magnetic atom, in place of +0.0010.", "The finest k-mesh has 384 points, with a smearing of 0.05 eV. The directions are compared by their free energies at that smearing. The PAW data and the cutoff, of 594 eV, are the defaults of the DFT code."]}, "run_times": {"this_property": ["r²SCAN single point (28 atoms, 48 k-points, spin-polarised): 35 s on 8 vCPUs (Intel Xeon).", "NumPy and SciPy, dipolar sum over the spin density: 20 s on 8 vCPUs (Intel Xeon).", "r²SCAN single point with force-theorem magnetic anisotropy, continued from the converged state, 2 runs (28 atoms, 48 k-points, 384-point k-mesh for the non-self-consistent bands, spin-polarised): 8.8 to 11 min each on 8 vCPUs (Intel Xeon).", "Together these used 2.8 vCPU-hours."]}}